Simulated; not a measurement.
{"formula": "BaLa4Cr4TiO15", "space_group": "C2/c", "property": "effective masses", "method": {"name": "r²SCAN+U without spin–orbit coupling or phonons, as the bare bands' conductivity masses, averaged over each edge's carriers at 300 K", "program": "The DFT code and BoltzTraP2 26.3.1"}, "notes": ["A carrier's mass is the harmonic mean over directions.", "The distance to the next band is the least at one k-point, among the states within 0.1 eV of the edge.", "The moments are held in their order, which a real crystal may have lost at 300 K. Another order, even of nearly the same energy, can halve or double a heavy mass.", "Values are capped at 50 mₑ. A heavier mass is only rough, and the interpolation's noise can make it far too light.", "The calculated cell is nearly 10 copies of a smaller one. That folds the bands, so the next band can be the same one, brought from another wavevector.", "These masses can depend strongly on the U, and with the same U two codes differed by a quarter in one of our tests. Real carriers in such a crystal may hop as small polarons, which are left out.", "The remaining notes are on the crystal's structure and ground state.", "In our tests on oxides, the gap in r²SCAN with a U missed measured ones by 0.5 eV on average, and was about as often too wide as too narrow.", "r²SCAN+U can choose the wrong magnetic order, or give one to a crystal that really has none."], "caution": "Some of these results are doubtful; see the notes after them.", "structure": {"cell": {"a": 9.548, "b": 27.598, "c": 5.518, "beta": 124.76}, "sites": [["Ba", "4e", 0, 0.2497, 0.25], ["La", "4e", 0, 0.0502, 0.25], ["La", "4e", 0, 0.4494, 0.25], ["La", "4e", 0, 0.6481, 0.25], ["La", "4e", 0, 0.8509, 0.25], ["Cr", "8f", 0.2494, 0.4507, 0.9994], ["Cr", "8f", 0.2487, 0.1487, 0.4943], ["Ti", "4c", 0.25, 0.25, 0], ["O", "4e", 0, 0.1516, 0.25], ["O", "4e", 0, 0.3596, 0.25], ["O", "4e", 0, 0.5592, 0.25], ["O", "4e", 0, 0.7564, 0.25], ["O", "4e", 0, 0.9593, 0.25], ["O", "8f", 0.2277, 0.4916, 0.6858], ["O", "8f", 0.2307, 0.1069, 0.1882], ["O", "8f", 0.2324, 0.0915, 0.6934], ["O", "8f", 0.2366, 0.297, 0.7284], ["O", "8f", 0.2366, 0.3071, 0.2041]], "relaxed_in": "r²SCAN+U (U = 1 eV on Cr and 1.4 eV on Ti)", "starting_structure": "a calculated one from the Materials Project"}, "values": {"electron_mass_mₑ": 3.8, "electron_masses_by_direction_mₑ": {"normal to the bc plane": 1.3, "along c": "over 50", "along b": "over 50"}, "electron_density_of_states_mass_mₑ": 7.6, "effective_density_of_conduction_states_at_300_K_per_cm3": 5.2e+20, "distance_to_the_next_conduction_band_of_its_spin_eV": 0.0, "hole_mass_mₑ": 8.7, "hole_masses_by_direction_mₑ": {"at 3° from the normal to the bc plane": 4.1, "at 3° from c": 11, "along b": "over 50"}, "hole_density_of_states_mass_mₑ": 11, "effective_density_of_valence_states_at_300_K_per_cm3": 9e+20, "distance_to_the_next_valence_band_of_its_spin_eV": 0.0}, "ground_state": {"method": "r²SCAN+U", "program": "dft", "energy_above_hull_meV_per_atom": 12, "magnetic_order": "antiferromagnetic"}, "notes_on_the_results": {"notes": ["Electrons: 1.29 mₑ normal to the bc plane, 250 along c and 7800 along b, with a harmonic mean of 3.85. Their density-of-states mass, with all bands and valleys, is 7.59 mₑ. Two bands of one spin meet at the edge, to within 5 meV.", "Holes: 4.12 mₑ at 3° from the normal to the bc plane, 10.6 at 3° from c and 110 along b, with a harmonic mean of 8.67. Their density-of-states mass, with all bands and valleys, is 10.9 mₑ. At the edge's own wavevector, the next band of its spin lies 0.02 eV lower. Among the states within 0.1 eV of the edge, that vertical distance falls to zero."], "on_the_method": {"known_error": "We have no test on magnets or on bands as narrow as its electrons' and holes', whose masses depend strongly on the functional and the U, and whose real carriers often hop as small polarons."}}, "run_times": {"this_property": ["r²SCAN+U single point with band energies, 11 runs (100 atoms, 30 k-points, spin-polarised): from 78 s (bands at 5 k-points) to 12 min (bands at 104 k-points) on 16 vCPUs, summing to 76 min.", "BoltzTraP2, band interpolation and Boltzmann transport (100 atoms, 64 bands, 150 irreducible k-points): 9 s on 4 vCPUs (AMD EPYC).", "Together these used 20 vCPU-hours."]}}